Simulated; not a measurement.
{"subject": "Diffusion of one Cu adatom on Ru(0001) with Ag in a quarter of its top layer", "series": ["Adatoms on Ru(0001) with Ag in a quarter of its top layer, in which the adatom changes", "Cu adatoms on Ru(0001), with a solute in a quarter of its top layer, in which the solute changes"], "substrate": "The cell has Ag₄Ru₆₀ and one adatom, in 10.76 × 10.76 Å at 60°, and is 21.9 Å high. It was cut from the hcp crystal (a = 2.691 Å in PBEsol, and r²SCAN+rVV10's c/a of 1.577), with close-packed rows along x, and its lowest 32 atoms are held. The added element's arrangement is a chosen model, p(2×2), and wasn't compared with others, such as mixed, clustered or misfitted ones. The clean slab was relaxed in each semilocal method, also from one random shake, which found nothing lower by over 0.02 eV. No other reconstruction was tried, whatever the real face does.", "method": {"PBEsol": "Plane-wave PAW in the DFT code, with a cutoff of 420 eV (the middle of a smooth one), 3 × 3 k-points centred on Γ, Gaussian smearing of 0.15 eV extrapolated to zero, and a dipole correction. Sites and saddles were run without spin, unless a test of each found a lower magnetic state. Each site and saddle is converged to 0.03 eV/Å on DFT's own forces, and each saddle's DFT curvature along its path is negative or nearly zero, unless a doubt says otherwise. Forces had an SCF tolerance of 1e-6 eV an atom, which is looser than the default. Each energy had the default, and the program's search for lower electronic states. In a magnetic slab that search keeps the order of the slab's moments.", "r²SCAN+rVV10": "Converged in the same way at its own lattice constant (+0.2%), with a cutoff of 450 eV. Its points began at PBEsol's, and it had no search of its own for other sites or paths.", "RPBE": "Converged in the same way at its own lattice constant (+1.6%), with a cutoff of 420 eV. Its points began at PBEsol's, and it had no search of its own for other sites or paths.", "search": "The learned potential PET-MAD-S v1.6.0, corrected to this case's 13 PBEsol points, proposed the structures. From 9 unlike places it found 2 sites and traced 1 path between sites, and 5 exchanges with one surface atom, of which DFT followed the lowest if it came within about 0.6 eV of the hops. Every energy here is DFT's, but which sites a saddle joins, and the stability of each point in other directions, rest on that corrected potential. An exchange that DFT didn't follow can still end far below the adatom's lowest site.", "left_out": "The energies have no zero-point or thermal part, and no spin–orbit coupling. The cell is neutral, and the surface has no defects but those named."}, "known_errors": ["No measurement on a strained, capped, alloyed or partly covered metal was compared. Against 87 measured barriers on flat faces, mostly of metals, r²SCAN+rVV10's median error is 26% (0.08 eV), more often too high than too low, which misses our mark of 20%. Between cases that share an adatom or a substrate and differ by over 0.1 eV, it has the right order in 169 of 186 pairs, with a mean error of 47% of the mean difference. The measurements have errors too, and those of different laboratories sometimes differ severalfold. On the 67 that all three have, the median errors are 25% in r²SCAN+rVV10, 26% in PBEsol and 19% in RPBE.", "Against 26 measured adsorption energies of metal atoms, nearly all on metals, r²SCAN+rVV10's median error is 26% (0.53 eV; always guessing the measured median gives 15%), and it binds too strongly in 21. That misses our mark of 10%.", "A harder search from other starts, begun on another potential, was made for 24 random cases of this sort. It changed none of 31 barriers by over 0.03 eV, and 2 more had a value in only one of the searches. Rearranged structures are only met by chance, and it met one over 0.1 eV below the usual search's lowest in 1 of those cases. In one its lowest site was 1.6 eV (20%) higher.", "In 15 random cases on flat metals, two more layers with a finer k-mesh and more vacuum changed barriers by a mean of 0.01 eV (2% of their mean size) and at most 0.03 eV, and adsorption energies by a mean of 0.04 eV (1% or less of their mean size) and at most 0.14 eV. In 1 case the larger cell gave no barrier. In one more the two cells' lowest sites were unlike structures, 2.8 eV apart.", "In 11 random cases on flat metals, a wider cell changed barriers by a mean of 0.01 eV (3% of their mean size) and at most 0.07 eV, and adsorption energies by a mean of 0.04 eV (1% of their mean size) and at most 0.11 eV. In one more the two cells' lowest sites were unlike structures, 1.1 eV apart."], "meanings": "An adsorption energy is from the clean slab and the free atom, and is negative where the atom binds. A barrier for hopping is the highest saddle on the lowest route that was found from the adatom's lowest site to a copy of it, less that site's energy. A structure counts as rearranged, and not as a site, if an atom of the slab has left its place, or if the adatom lies over 2 Å below where it would touch the slab from above (by covalent radii).", "doubts": ["Some of these results are doubtful; see the notes after them."], "energies_eV": {"barrier for hopping, in the easiest direction": {"PBEsol": 0.484, "r²SCAN+rVV10": 0.457, "RPBE": 0.43}, "adsorption energy": {"PBEsol": -3.621, "r²SCAN+rVV10": -3.626, "RPBE": -2.808}}, "agreement_between_methods": ["The barrier for hopping spans 0.054 eV among these 3 methods, or 12% of their mean size.", "The adsorption energy spans 0.818 eV among these 3 methods, or 24% of their mean size.", "They agree on the sign of each energy that more than one of them gives."], "rates_per_second": {"about": "At 25, 100, 250 and 400 °C, for crossing one copy of that saddle from the site that its barrier counts from, by transition-state theory with no tunnelling or recrossing. Every method takes PBEsol's prefactors, which treat the adatom alone, on a held slab, as a quantum harmonic oscillator. The prefactors haven't been checked against measurements, and an error of 0.1 eV in a barrier changes a rate 49-fold at 25 °C and 5.6-fold at 400 °C.", "hopping, in the easiest direction": {"prefactor": "2.2e12, 2.2e12, 2.2e12, 2.2e12 (from vibrations of 2.7, 2.7 and 5.7 THz at the site, and 3.1 and 6.0 THz across the saddle)", "PBEsol": "1.4e4, 6.3e5, 4.7e7, 5.2e8", "r²SCAN+rVV10": "4.1e4, 1.5e6, 8.6e7, 8.2e8", "RPBE": "1.2e5, 3.4e6, 1.6e8, 1.3e9", "fastest_over_slowest": "8.2, 5.4, 3.3, 2.5"}}, "routes_in_PBEsol": {"barrier for hopping, in the easiest direction": "Routes of this height span the whole plane. On the corrected potential one of them has 2 moves, of 3.1 and 3.1 Å, and advances by (-2.7, -4.7) Å."}, "sites_and_saddles_in_PBEsol": {"lowest site": {"place": "an hcp hollow (above an atom of the second layer)", "nearest_neighbours_A": "3 Ru at 2.49", "height_over_the_clean_slab's_outermost_atom_A": 1.53, "most_displaced_atom_of_the_slab": "Ru, by 0.07 Å", "adatom's_Bader_charge_e": 0.07, "adatom's_Hirshfeld_moment_muB": 0.0, "change_in_the_work_function_eV": -0.32, "atoms_around_the_adatom_A": "Cu 0.00 0.00 0.00; Ru 1.40 -0.81 -1.90; Ru -1.40 -0.81 -1.90; Ru 0.00 1.62 -1.90; Ag 0.00 -3.10 -1.50; Ag 2.69 1.55 -1.50; Ag -2.69 1.55 -1.50; Ru 0.00 0.00 -3.95"}, "saddle of the hop": {"energy_over_the_lowest_site_eV": 0.484, "place": "0.4 Å from a bridge", "nearest_neighbours_A": "1 Ru at 2.34, 1 Ag at 2.53", "height_over_the_clean_slab's_outermost_atom_A": 1.73, "most_displaced_atom_of_the_slab": "Ag, by 0.07 Å", "adatom's_Bader_charge_e": 0.1, "adatom's_Hirshfeld_moment_muB": 0.0, "change_in_the_work_function_eV": -0.37, "adatom's_rough_share_of_the_motion_along_the_path": 0.99, "atoms_around_the_adatom_A": "Cu 0.00 0.00 0.00; Ru -0.91 0.04 -2.16; Ag 1.85 0.02 -1.72; Ru 0.43 -2.28 -2.08; Ru 0.45 2.32 -2.08; Ru -2.26 -2.31 -2.10; Ru -2.27 2.36 -2.09; Ag -3.59 0.02 -1.72"}, "other site 1": {"energy_over_the_lowest_site_eV": 0.012, "place": "an fcc hollow (above no atom of the second layer)", "nearest_neighbours_A": "3 Ru at 2.51", "height_over_the_clean_slab's_outermost_atom_A": 1.59, "most_displaced_atom_of_the_slab": "Ru, by 0.04 Å", "adatom's_Bader_charge_e": 0.06, "adatom's_Hirshfeld_moment_muB": 0.0, "change_in_the_work_function_eV": -0.33, "atoms_around_the_adatom_A": "Cu 0.00 0.00 0.00; Ru 0.00 -1.59 -1.95; Ru -1.38 0.80 -1.95; Ru 1.38 0.80 -1.95; Ag 2.69 -1.55 -1.55; Ag -2.69 -1.55 -1.55; Ag 0.00 3.11 -1.55"}}, "clean_surface": {"work_function_eV": {"PBEsol": 5.09, "r²SCAN+rVV10": 5.05, "RPBE": 4.74}, "top_layer's_d_band_centre_from_the_Fermi_level_eV": {"PBEsol": {"Ag": -4.25, "Ru": -1.46}}, "largest_Hirshfeld_moment_of_an_atom_muB": {"PBEsol": 0.0, "r²SCAN+rVV10": 0.41, "RPBE": 0.0}}, "free_atom": {"moment_muB": {"PBEsol": 1.0, "r²SCAN+rVV10": 1.0, "RPBE": 1.0}}, "notes_on_the_results": {"doubts": ["The clean slab is magnetic in r²SCAN+rVV10 (up to 0.41 μB on an atom), but not in PBEsol and RPBE. That magnetism may be an error of the functional, which its values then carry."]}, "run_times": ["r²SCAN+rVV10 relaxation of a bulk metal in the DFT code (2 atoms): 12 s on 8 vCPUs (AMD EPYC).", "r²SCAN+rVV10 relaxation of a clean slab (64 atoms): 1,493 s on 16 vCPUs (AMD EPYC).", "PBEsol relaxation of a bulk metal in the DFT code (2 atoms): 8 s on 8 vCPUs (AMD EPYC).", "PBEsol relaxation of a clean slab, 2 runs (64 atoms): 67 to 329 s each on 16 vCPUs (AMD EPYC).", "search for sites and paths on the learned potential PET-MAD-S v1.6.0 (65 atoms): 250 s on 8 vCPUs (AMD EPYC).", "PBEsol single points that steer the search in the DFT code, 2 runs (65 atoms): 109 to 198 s each on 16 vCPUs (AMD EPYC, Intel Xeon).", "search for sites and paths on the learned potential PET-MAD-S v1.6.0, corrected to the DFT points so far, 2 runs (65 atoms): 158 to 225 s each on 8 vCPUs (AMD EPYC).", "PBEsol points that settle a minimum, and its search for lower states, in the DFT code, 2 runs (65 atoms): 366 to 438 s each on 16 vCPUs (AMD EPYC, Intel Xeon).", "PBEsol points that settle a saddle, and its search for lower states, in the DFT code (65 atoms): 886 s on 16 vCPUs (Intel Xeon).", "PBEsol single point of a clean slab, with the search for lower states, in the DFT code (64 atoms): 274 s on 16 vCPUs (AMD EPYC).", "PBEsol states of a free atom in the DFT code (1 atoms): 11 s on 8 vCPUs (AMD EPYC).", "PBEsol single points for the adatom's vibrations in the DFT code, 2 runs (65 atoms): 142 to 157 s each on 16 vCPUs (AMD EPYC).", "r²SCAN+rVV10 single point of a clean slab, with the search for lower states, in the DFT code (64 atoms): 2,815 s on 16 vCPUs (AMD EPYC).", "r²SCAN+rVV10 states of a free atom in the DFT code (1 atoms): 31 s on 8 vCPUs (AMD EPYC).", "r²SCAN+rVV10 points that settle a minimum, and its search for lower states, in the DFT code, 2 runs (65 atoms): 1,058 to 1,552 s each on 16 vCPUs (AMD EPYC).", "r²SCAN+rVV10 points that settle a saddle, and its search for lower states, in the DFT code (65 atoms): 3,013 s on 16 vCPUs (Intel Xeon).", "RPBE relaxation of a bulk metal in the DFT code (2 atoms): 8 s on 8 vCPUs (AMD EPYC).", "RPBE relaxation of a clean slab, 2 runs (64 atoms): 116 to 306 s each on 16 vCPUs (AMD EPYC).", "RPBE single point of a clean slab, with the search for lower states, in the DFT code (64 atoms): 337 s on 16 vCPUs (AMD EPYC).", "RPBE states of a free atom in the DFT code (1 atoms): 11 s on 8 vCPUs (AMD EPYC).", "RPBE points that settle a minimum, and its search for lower states, in the DFT code, 2 runs (65 atoms): 381 to 387 s each on 16 vCPUs (AMD EPYC 9755, Intel Xeon).", "RPBE points that settle a saddle, and its search for lower states, in the DFT code (65 atoms): 343 s on 16 vCPUs (AMD EPYC)."]}